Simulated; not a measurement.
{"series": "Substitutional Al at the Frank partial of interstitial type in diamond-cubic elements", "what_changes": "the host", "about": "These values are gathered from the members' own records, and the series may have further members that aren't given here. A pair of members is compared in the methods that have both. The methods disagree on it if two put it in opposite orders, each by more than any stated margin, and it's otherwise too close to tell if one is within that margin. Signs are counted likewise. A percentage is null where the mean size is within the margin. Agreement between methods doesn't show that they're right.", "quantities": [{"quantity": "the binding energy at the best place found, with the Fermi level at mid-gap unless a note says otherwise, in eV (positive for attraction)", "methods_and_checks": ["Plane-wave PAW DFT, on periodic arrays of dislocations 1 to 4 nm apart. r²SCAN relaxed the structures, and the other methods are single points. This kind of calculation missed its small check against measurements. In Si, r²SCAN binds neutral O 44% and neutral B 90% more strongly than measured, and neutral Au 53% more weakly, though measurements average over sites. A weaker check of sites, mostly against images of nitride alloys, passed with 9 of 10: in eight cases in GaN, AlN and diamond (four from one experiment) r²SCAN puts the solute on the observed side of the core, as its size alone would, and in GaN it picks the dislocation that gathers more Al, but not the one that gathers more Mg. Binding energies in other hosts, and the charge levels, are unchecked."], "members": [{"member": "diamond", "note": "Its charge is −1 at the core and −1 in the perfect crystal.", "r²SCAN": 4.72, "HSE06": 4.7, "dielectric-dependent r²SCAN hybrid": 4.77}, {"member": "Si", "note": "Its charge is −1 at the core and −1 in the perfect crystal.", "r²SCAN": 0.68, "HSE06": 0.69, "dielectric-dependent r²SCAN hybrid": 0.69}], "agreement": {"margin": 0.03, "all methods": {"on_each_member's_sign": {"agree": 2, "disagree": 0}, "on_each_pair's_order": {"agree": 1, "disagree": 0}}, "HSE06 against r²SCAN": {"on_each_member's_sign": {"agree": 2, "disagree": 0}, "on_each_pair's_order": {"agree": 1, "disagree": 0}, "mean_difference": -0.005, "mean_absolute_difference_as_percent_of_the_mean_size": 0.6, "mean_absolute_difference_in_changes_between_members_as_percent_of_their_mean_size": 0.7}, "dielectric-dependent r²SCAN hybrid against r²SCAN": {"on_each_member's_sign": {"agree": 2, "disagree": 0}, "on_each_pair's_order": {"agree": 1, "disagree": 0}, "mean_difference": 0.03, "mean_absolute_difference_as_percent_of_the_mean_size": 1.1, "mean_absolute_difference_in_changes_between_members_as_percent_of_their_mean_size": 1.0}}}]}